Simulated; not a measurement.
{"formula": "In2GeIBrCl2", "space_group": "I4mm", "property": "refractive index and optical absorption", "method": {"name": "r²SCAN+rVV10 by independent particles, moved to HSE06's gap, without excitons, local fields, phonons or spin–orbit coupling", "program": "dft", "known_error": "In our tests on 54 crystals with direct gaps over 1.2 eV, it missed the refractive index measured below the gap by 3% on average, while Abbe numbers were about a quarter too high, and absorption near the edge was often only half the measured."}, "notes": ["If p, d or f levels of I form a band edge, spin–orbit coupling mixes them, which can shrink the spread between polarisations.", "The onsets share the error of HSE06's gap. In our tests on 31 oxides and halides of Zn, Cd, Ga, In, Ge, Sn or Sb, HSE06's gap was nearly always narrower than the measured one, by 0.55 eV on average.", "Coordinates of k are in the reciprocal axes of the conventional cell.", "The remaining notes are on the crystal's structure and ground state.", "The gap of a halide in r²SCAN+rVV10 is typically 25 to 35% too narrow, by our tests."], "caution": "Some of these results are doubtful; see the notes after them.", "values": {"refractive_index_at_long_wavelengths": 2.57, "electronic_permittivity": 6.6, "refractive_index_at_589_nm": 2.99, "refractive_index_at_589_nm_by_polarisation": {"across c": 2.99, "along c": 3.01}, "birefringence_at_long_wavelengths": 0.128, "birefringence_at_589_nm": 0.018, "abbe_number": null, "onset_of_direct_absorption_at_1_per_μm_eV": 1.93, "onset_above_band_gap_eV": 0.02, "onset_of_direct_absorption_at_10_per_μm_eV": 2.88, "direct_absorption_at_589_nm_per_μm": 8.1, "efficiency_of_an_ideal_solar_cell_0.5_μm_thick_by_direct_absorption_percent": 24.1}, "structure": {"cell": {"a": 5.131, "c": 16.875}, "sites": [["In", "2a", 0, 0, 0], ["In", "2a", 0, 0, 0.276], ["Ge", "2a", 0, 0, 0.6233], ["I", "2a", 0, 0, 0.8025], ["Br", "2a", 0, 0, 0.4592], ["Cl", "4b", 0, 0.5, 0.1244]], "relaxed_in": "r²SCAN+rVV10", "starting_structure": "a calculated one from the Open Quantum Materials Database"}, "ground_state": {"method": "r²SCAN+rVV10", "program": "dft", "energy_above_hull_meV_per_atom": 168, "magnetic_order": "none"}, "notes_on_the_results": {"notes": ["Every transition is moved up by 0.43 eV, which makes the least direct gap 1.91 eV, as in HSE06. That is also its band gap.", "The transition across r²SCAN+rVV10's least direct gap, at the zone-boundary point k = (0.5, 0.5, 0), is allowed: its Kane energy 2|p|²/m is 3.82 eV, as a mean over polarisations (5.7 across c and 0.00 along c). Another strong transition lies only 0.09 eV higher, and isn't counted.", "Some polarisation reaches 1 per μm at 1.92 eV, and at 2.52 eV all of them do, a spread of 0.61 eV. By axis, it is first reached at 1.92 eV across c and 2.52 eV along c.", "Up to 9 eV, the mean ε₂, smoothed by 0.1 eV, has peaks of 9.1 at 3.8 eV and 9.6 at 4.4 eV.", "Light of 589 nm lies above the direct gap, so the index there is the real part of a complex one, which we haven't tested and which can change fast with the wavelength. The mean index doesn't rise from 656 nm to 486, where it is 2.99 and 2.95, so it has no Abbe number.", "Sunlight (AM1.5G) offers 16.7 mA/cm² above the band gap of 1.91 eV, of which a film 500 nm thick on a mirror, with no reflection at its front, absorbs 16.2. With only the radiative loss of a perfect absorber with that gap, a film's efficiency would be 24.1%.", "Spin–orbit coupling, which is left out, narrows the least direct gap by 0.06 eV, and may move the onsets by as much."]}, "run_times": {"this_property": ["HSE06 single point with band energies (7 atoms, 64 k-points, bands at 3 k-points): 32 s on 16 vCPUs (Intel Xeon).", "r²SCAN+rVV10 single point with independent-particle optics (7 atoms, 72 k-points, 79 bands, k·p interpolation between the k-points): 37 s on 4 vCPUs (Intel Xeon).", "r²SCAN+rVV10 single point with independent-particle optics (7 atoms, 72 k-points, 1 k-point for the optics, 12 empty bands): 19 s on 4 vCPUs (Intel Xeon).", "Together these used 12 vCPU-minutes."]}}